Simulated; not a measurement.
{"formula": "Sr6N2Te3", "space_group": "I4/mmm", "property": "electronic permittivity and Born charges", "method": {"name": "HSE06 perturbation theory, with the ions held, on the structure from r²SCAN+rVV10", "program": "dft", "known_error": "In our tests of HSE06 on 19 crystals without moments, the electronic permittivity was typically 2% from the measured one, and at worst 35% too low."}, "notes": ["The indices and the reflectance, at normal incidence, hold well below the gap and above the vibrations, and the polarisability is by Clausius and Mossotti's relation. A single permittivity is a mean over directions, and the single index and the reflectance follow from the mean electronic permittivity. The principal indices are listed lowest first, and the birefringence is their spread.", "Tensors have x along a and y in the plane of a and b, and a Born tensor is that of the atom at its site's listed position, with a row for each direction of the field. An element's sites are numbered in the structure's order.", "The structure's stability wasn't tested in HSE06.", "The values leave out spin–orbit coupling.", "The remaining notes are on the crystal's structure and ground state.", "Without spin–orbit coupling, a narrow gap in r²SCAN+rVV10 of a compound of Sb, Te, Hg or Tl can be too wide as well as too narrow."], "caution": "Some of these results are doubtful; see the notes after them.", "values": {"electronic_permittivity": 5.51, "refractive_index": 2.35, "principal_refractive_indices": [2.326, 2.326, 2.387], "birefringence": 0.061, "reflectance_below_the_gap": 0.162, "electronic_polarisability_Å3_per_formula_unit": 48.1, "electronic_permittivity_tensor": [[5.41, 0, 0], [0, 5.41, 0], [0, 0, 5.7]], "born_charges_e": [{"site": "Sr1", "mean": 2.29, "tensor": [[2.21, 0, 0], [0, 2.21, 0], [0, 0, 2.45]]}, {"site": "Sr2", "mean": 2.38, "tensor": [[2.61, 0, 0], [0, 2.39, 0], [0, 0, 2.13]]}, {"site": "N", "mean": -3.63, "tensor": [[-4.01, 0, 0], [0, -4.01, 0], [0, 0, -2.88]]}, {"site": "Te1", "mean": -2.15, "tensor": [[-1.73, 0, 0], [0, -1.73, 0], [0, 0, -2.99]]}, {"site": "Te2", "mean": -2.34, "tensor": [[-2.34, 0, 0], [0, -2.34, 0], [0, 0, -2.33]]}]}, "structure": {"cell": {"a": 5.017, "c": 26.652}, "sites": [["Sr", "4e", 0, 0, 0.3079], ["Sr", "8g", 0, 0.5, 0.0852], ["N", "4e", 0, 0, 0.3957], ["Te", "2a", 0, 0, 0], ["Te", "4e", 0, 0, 0.179]], "relaxed_in": "r²SCAN+rVV10", "starting_structure": "a calculated one from the Alexandria database"}, "ground_state": {"method": "r²SCAN+rVV10", "program": "dft", "energy_above_hull_meV_per_atom": 70, "magnetic_order": "none"}, "notes_on_the_results": {"notes": ["Those differ slightly, which adds to the error of any difference between the runs, and can by itself fail a check.", "The field's k-mesh was a little too coarse. So HSE06's response is corrected by two thirds of the change that r²SCAN shows from that mesh to a converged one, since HSE06's electronic permittivity changed by about that share in our tests. Uncorrected, the mean electronic permittivity is 5.35.", "Where the gap without exact exchange is narrow or closed, as it is here, HSE06's electronic permittivity can be far off.", "The remaining notes are on the crystal's structure and ground state.", "The crystal lies 70 meV per atom above another structure of this formula, one built by analogy with a form of Ca₆N₂Te₃, in space group R-3c."]}, "run_times": {"this_property": ["HSE06 single point (11 atoms, 25 k-points): 11 s on 16 vCPUs (AMD EPYC).", "HSE06 DFPT permittivity and Born charges with their ground state (11 atoms, 25 k-points): 8.6 min on 32 vCPUs (AMD EPYC).", "r²SCAN DFPT permittivity and Born charges with their ground state (11 atoms, 25 k-points): 2.0 min on 4 vCPUs (AMD EPYC).", "r²SCAN DFPT permittivity and Born charges with their ground state (11 atoms, 72 k-points, further k-points of its own for the field's response): 33 s on 16 vCPUs (AMD EPYC).", "Together these used 4.9 vCPU-hours."]}}